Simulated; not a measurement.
{"formula": "Ca2AcSbO6", "space_group": "Pc", "property": "Mössbauer parameters", "of": {"nucleus": "121Sb"}, "method": {"name": "r²SCAN", "program": "dft", "known_error": "In our tests its isomer shifts missed 16 measured ones by 0.5 mm/s on average, and its quadrupole couplings missed 83 measured ones of various elements, three of them Sb's, by 10% in the median."}, "notes": ["The parameters are for atoms at rest. Velocities are for the γ ray of 37.13 keV. The coupling is eQVzz, for the ground level's tabulated quadrupole moment Q of −543 mb (Stone, IAEA, INDC(NDS)-0833, 2021).", "The isomer shift is against InSb, from the density at the nucleus by a straight line that is fitted to the measured shifts of 16 sites. In our tests that line put InSb itself at +0.47 mm/s, and not at zero. How well it ranks similar crystals hasn't been tested.", "Spin–orbit coupling is left out, which can move the gradients at and beside Sb. In our tests it moved some heavy elements' by next to nothing, and Bi's in Bi₂Se₃ by over half.", "The remaining notes are on the crystal's structure and ground state.", "The gap in r²SCAN is typically 20 to 30% too narrow, by our tests."], "structure": {"cell": {"a": 5.749, "b": 5.918, "c": 10.029, "beta": 124.78}, "sites": [["Ca", "2a", 0, 0.1963, 0], ["Ca", "2a", 0.2639, 0.2498, 0.7478], ["Ac", "2a", 0.5227, 0.2909, 0.4958], ["Sb", "2a", 0.761, 0.2488, 0.2447], ["O", "2a", 0.0824, 0.2034, 0.4763], ["O", "2a", 0.4211, 0.2842, 0.0164], ["O", "2a", 0.5338, 0.0556, 0.2914], ["O", "2a", 0.6467, 0.4697, 0.8059], ["O", "2a", 0.8946, 0.02, 0.6866], ["O", "2a", 0.9915, 0.4332, 0.1939]], "relaxed_in": "r²SCAN", "starting_structure": "a guess, made by putting other elements into another crystal's structure, and relaxing or resizing it with learned potentials"}, "values": {"sites": {"Sb": {"isomer_shift_mm_per_s": 8.19, "quadrupole_coupling_mm_per_s": 0.78, "Vzz_1e21_V_per_m2": -1.77, "asymmetry": 0.77, "Vzz_axis": "at 22° to its shortest bond (to O)"}}}, "ground_state": {"method": "r²SCAN", "program": "dft", "energy_above_hull_meV_per_atom": 0, "magnetic_order": "none"}, "notes_on_the_results": {"notes": ["By Löwdin's projections, Sb's valence shell holds 0.95 s and 1.79 p electrons, of which the p orbital along the axis of Vzz holds 0.60 electrons, and the two across it 0.60 each on average. These counts move charge from anions to cations, so they compare only between sites with like neighbours, and to about 0.03 electron. In our tests an imbalance of under 0.2 electron followed the gradient poorly. In a few test crystals an s electron was worth about −19 mm/s of shift, and a p electron +1."]}, "run_times": {"this_property": ["r²SCAN single point with electric field gradients (20 atoms, 150 k-points): 29 s on 16 vCPUs (Intel Xeon).", "r²SCAN single point (20 atoms, 150 k-points): 44 s on 16 vCPUs (Intel Xeon).", "Together these used 19 vCPU-minutes."]}}